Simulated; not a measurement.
{"formula": "Y4Si3", "space_group": "I-43d", "property": "surface energy and work function", "of": {"face": "(1 0 0)", "terminations": ["half a plane of Y, with Si at 0.52 Å beneath it as cut", "half a plane of Y, with 2 Si at 0.58 Å beneath it as cut"]}, "method": {"name": "r²SCAN on a slab", "program": "dft", "known_error": "In our r²SCAN tests, work functions were 0.2 eV too low on average and up to 0.7 (37 faces of 16 crystals), and five elements' mean surface energies within 21% of measurement; compounds' are untested."}, "notes": ["The surface stress is rough: in our test on one face of a metal, it went from 0.8 to 1.9 N/m with the mesh and the thickness.", "The cut leaves half of one plane on each side, and a face that ends in a whole plane can have very different values.", "The cut breaks 20.7 Y–Si (2.88 to 3.22 Å) and 6.5 Y–Y (3.44 Å) bonds per nm², for the two new faces together.", "The slab's two sides differ, so its energy and stress are their means, and any pair of numbers is in the order of the terminations.", "The slab is bare and stoichiometric. A learned potential (PET-OMat) chose its cut and starting positions, from which r²SCAN relaxed it, with its middle held. A reconstruction may have been missed, and no other thickness was tried."], "caution": "Some of these results are doubtful; see the notes after them.", "values": {"mean_surface_energy_J_per_m2": 1.29, "work_function_eV": [2.86, 3.73], "mean_tensile_surface_stress_averaged_over_directions_N_per_m": 0.6, "outer_atoms_move_out_from_slab_middle_A": [{"Y": -0.27}, {"Y": -0.62}]}, "structure": {"cell": {"a": 8.795}, "sites": [["Y", "16c", 0.0658, 0.0658, 0.0658], ["Si", "12a", 0.375, 0, 0.25]], "relaxed_in": "r²SCAN", "starting_structure": "a calculated one, made by putting other elements into a structure from the Materials Project or the Crystallography Open Database and relaxing it with the learned potential PET-OMat", "slab": {"atoms": 42, "thickness_A": 13.2, "surface_cell": {"a": 8.79, "b": 8.79, "gamma": 90.0}}}, "ground_state": {"method": "r²SCAN", "program": "dft", "energy_above_hull_meV_per_atom": 6, "magnetic_order": "none"}, "notes_on_the_results": {"notes": ["Relaxing forms new Y–Si bonds of 3.09 Å in place of severed ones.", "It moves Y atoms by up to 1.8 Å, so the values are of a face that has rearranged, and may no longer end as it was cut.", "Another cut of this face gives 1.42 J/m², as the mean of its two sides.", "Another cut of this face gives 1.41 J/m²."]}, "run_times": {"this_property": ["The learned potential PET-OMat, first guess at the structure, which DFT may not use (14 atoms): 10 s on 4 vCPUs (AMD EPYC).", "The learned potential PET-OMat, screening and relaxations of candidate slabs, 3 runs (at most 112 atoms): from 55 s to 2.4 min (both of those: 1 face) on 16 vCPUs, summing to 5.6 min.", "r²SCAN relaxation in a fixed cell, 5 runs (cell with vacuum): from 46 s (28 atoms, 25 k-points, 4 steps) to 2.7 min (84 atoms, 9 k-points, 5 steps) on 16 vCPUs (AMD EPYC), summing to 7.3 min.", "r²SCAN single point, 8 runs: from 32 s (14 atoms, 704 k-points) to 2.2 min (84 atoms, 20 k-points, cell with vacuum) on 16 vCPUs (AMD EPYC), summing to 12 min.", "r²SCAN single point, 2 runs: 57 s (14 atoms, 760 k-points) and 1.8 min (42 atoms, 49 k-points, cell with vacuum) on 16 vCPUs.", "r²SCAN single point (14 atoms, 735 k-points): 2.4 min on 4 vCPUs (Intel Xeon 6975P-C).", "r²SCAN single point (42 atoms, 49 k-points, cell with vacuum): 6 s on one H100 GPU.", "r²SCAN relaxation in a fixed cell (42 atoms, 25 k-points, cell with vacuum, 4 steps): 5 s on one H100 GPU.", "r²SCAN relaxation in a fixed cell (42 atoms, 25 k-points, cell with vacuum, 5 steps): 73 s on 16 vCPUs (AMD EPYC).", "r²SCAN single point with band energies (42 atoms, 49 k-points, bands at 16 k-points, cell with vacuum): 65 s on 16 vCPUs (AMD EPYC).", "Together these used 8.0 vCPU-hours and 11 s of an H100.", "These runs were for 7 cuts of its faces together."]}}